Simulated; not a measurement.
{"formula": "Sc2Fe5AlB2", "space_group": "P4/mbm", "property": "magnetocrystalline anisotropy and orbital moments", "method": {"name": "r²SCAN with spin–orbit coupling, in the projected form, by second variation, summed by tetrahedra, without the spins' canting", "program": "dft", "known_error": "On 20 ferromagnetic metals in our tests, given their measured structures and orders, it had the measured easy direction for 16 and the anisotropy constant within a factor of two for 10, but another order can reverse its sign. r²SCAN has no unique form for spins that can tilt. On 60 random magnets with small cells, in the DFT code but with smearing, older PAW data and coarser k-meshes, the spin–orbit part in its multicollinear form, which we trust less, differed from the projected form's by a median of 21%, and had the other sign for 6."}, "notes": ["The anisotropy field is 2K/M, the magnetic hardness is √(K/μ₀M²), and the bound on the energy product is for a coercivity as large as that field.", "The anisotropy is for 0 K, and includes the dipolar energy. We haven't tested the orbital moments against measurements.", "An element's sites are numbered as they come in the structure.", "The remaining notes are on the crystal's structure and ground state.", "r²SCAN puts the magnetic metals Cr, Fe and Co too low in energy beside many of their compounds, so one that has been made can seem unstable, most of all where that element is among its competing phases.", "r²SCAN can give a metal moments that are too large, or that the real one lacks, and can choose the wrong order."], "values": {"anisotropy_constant_MJ_per_m3": 1.53, "anisotropy_energy_meV_per_magnetic_atom": 0.23, "easy_axis": "c", "direction_is_clear_of_the_k_point_error": true, "anisotropy_field_T": 5.2, "magnetic_hardness_parameter": 1.86, "bound_on_the_energy_product_kJ_per_m3": 111, "spin_magnetisation_T": 0.75, "orbital_moments_μB": {"spins along c": {"Sc": -0.01, "Fe1": 0.05, "Fe2": 0.064, "Al": -0.001, "B": -0.001}, "spins along a": {"Sc": -0.011, "Fe1": 0.046, "Fe2": 0.054, "Al": -0.002, "B": -0.002}}}, "structure": {"cell": {"a": 8.687, "c": 3.163}, "sites": [["Sc", "4g", 0.1787, 0.6787, 0], ["Fe", "2c", 0, 0.5, 0.5], ["Fe", "8j", 0.0663, 0.2262, 0.5], ["Al", "2a", 0, 0, 0], ["B", "4g", 0.381, 0.881, 0]], "relaxed_in": "r²SCAN", "starting_structure": "a calculated one from the Alexandria database"}, "ground_state": {"method": "r²SCAN", "program": "dft", "energy_above_hull_meV_per_atom": 159, "magnetic_order": "ferromagnetic"}, "notes_on_the_results": {"notes": ["Spin–orbit coupling is added to the collinear state by second variation. In r²SCAN the spin moments within atomic spheres are Sc −0.38, Fe1 1.89, Fe2 2.01, Al −0.08, B −0.17 μB. The magnetic atoms are taken to be those of Fe1 and Fe2.", "The easy axis is c. Spins at right angles to it, along a, cost 0.229 meV per magnetic atom more, so K = 1.53 MJ/m³, to within about 0.02 from the k-points and how they are summed.", "In meV per magnetic atom, the energy along a less that along c is made of +0.237 from spin–orbit coupling in second variation with smearing, +0.003 from removing the smearing and −0.011 from the dipolar fields between the atoms (without a sample's shape). Half the change in each element's spin–orbit energy is Sc +0.002, Fe +0.230, Al +0.000, B +0.000. That splits what two elements cause together equally between them, and would add up to the first part if second order were exact.", "Orbital moments are means over a site's atoms, projected on orthogonalised (Löwdin) atomic orbitals, in second variation, and positive where parallel to the atom's spin.", "The dipolar part is summed over the spin density of the run without spin–orbit coupling. It leaves out each atom's field on itself, taking an atom to be all the points that lie nearest to it. With touching spheres as the atoms, it would be −0.007 meV per magnetic atom, in place of −0.011.", "In its projected form, r²SCAN sees the spin density only along the direction that is being tested, so a tilt of the spins away from that direction has no exchange field. Symmetry lets the spins cant when they lie along some of these directions. The projected form leaves out the energy of that canting, which can exceed the whole anisotropy, and reverse its sign.", "The finest k-mesh has 1,296 points. The directions' energies are summed on it by tetrahedra, which have no smearing but converge more slowly with the k-mesh. The density, the spin and orbital moments and the elements' shares have a Gaussian smearing of 0.1 eV. The PAW data and the cutoff, of 561 eV, are the defaults of the DFT code."]}, "run_times": {"this_property": ["r²SCAN single point (20 atoms, 162 k-points, spin-polarised): 65 s on 4 vCPUs (Intel Xeon).", "NumPy and SciPy, dipolar sum over the spin density: 19 s on 4 vCPUs (Intel Xeon).", "r²SCAN single point with force-theorem magnetic anisotropy, continued from the converged state (20 atoms, 162 k-points, 1,296-point k-mesh for the non-self-consistent bands, spin-polarised): 12 min on 4 vCPUs (Intel Xeon).", "Together these used 55 vCPU-minutes."]}}